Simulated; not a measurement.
{"formula": "Ba2Pb3O8", "space_group": "C2/m", "property": "spin–orbit splittings at the band edges", "method": {"name": "r²SCAN with spin–orbit coupling", "program": "dft", "known_error": "In our tests on 11 semiconductors with no atom heavier than tellurium, r²SCAN's split-off energies were typically 5% under the measured ones (in Carrier and Wei, arXiv:cond-mat/0403409), while its gaps are usually too narrow, and its spin splittings have had only one test against measurement (Sakano et al., arXiv:1205.3005)."}, "notes": ["The bands, and so the gap, were made self-consistent with spin–orbit coupling, with no atom moved.", "The crystal has an inversion, which with time reversal keeps every level twofold, so no band's spins are split.", "Coordinates of k are in the reciprocal axes of the conventional cell.", "The remaining notes are on the crystal's structure and ground state.", "The gap in r²SCAN is typically 20 to 30% too narrow, by our tests."], "structure": {"cell": {"a": 12.706, "b": 6.807, "c": 5.705, "beta": 110.6}, "sites": [["Ba", "4i", 0.2824, 0, 0.8349], ["Pb", "2a", 0, 0, 0], ["Pb", "4h", 0, 0.2601, 0.5], ["O", "4i", 0.0961, 0, 0.408], ["O", "4i", 0.3917, 0, 0.5236], ["O", "8j", 0.1002, 0.2168, 0.8908]], "relaxed_in": "r²SCAN", "starting_structure": "a calculated one from the Alexandria database"}, "values": {"r²SCAN_gap_without_the_coupling_eV": 1.56, "r²SCAN_gap_with_the_coupling_eV": 1.58, "valence_top_at": "near k = (0.04, 0.5, 0)", "conduction_bottom_at": "Γ", "valence_spin_splitting_meV": 0, "valence_spin_splitting_coefficient_α_eV_Å": 0, "conduction_spin_splitting_meV": 0, "conduction_spin_splitting_coefficient_α_eV_Å": 0}, "ground_state": {"method": "r²SCAN", "program": "dft", "energy_above_hull_meV_per_atom": 2, "magnetic_order": "none"}, "notes_on_the_results": {"notes": ["Without the coupling, neither edge is a threefold level that lies clear of the other bands, so no split-off energy is given."]}, "run_times": {"this_property": ["r²SCAN+SOC single point with band energies (13 atoms, 48 k-points, with a search for the band edges over many further k-points): 13 s on 16 vCPUs (Intel Xeon)."]}}